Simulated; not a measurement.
{"formula": "YOF", "space_group": "R-3m", "property": "thermal expansion", "method": {"name": "the quasi-harmonic approximation to first order (Grüneisen's relation), by finite displacements in r²SCAN", "program": "The DFT code for the forces and stresses, with our own scripts for the phonons and their sums", "known_error": "In our test of r²SCAN on 31 insulators without moments, mostly simple and all bonded in three dimensions, the mean coefficient near 300 K was typically 9% from the measured one, and nine in ten were within 20%, while the seven whose axes were compared, all uniaxial, were typically 1 × 10⁻⁶/K off along an axis and 4 at worst, which a crystal that expands more may exceed."}, "notes": ["The phonons are frozen waves at 3 special wavevectors, in supercells of up to 12 atoms, with the crystal pulled and pushed by up to 0.8%.", "The modes and the stiffness are kept as at 0 K, so above 300 K a real crystal's coefficient usually rises further than these do.", "The full quasi-harmonic approximation, which lets the crystal soften as it swells, tends to overshoot in insulators. Here it takes each frequency as a straight line in the strain, which raised its value by 1 to 8% in our test on seven cubic crystals.", "In our test, a finer set of wavevectors typically moved the Grüneisen parameter of a group of modes by under 0.1, but by up to 0.4, and its mean frequency by up to 6%.", "Left out are defects, melting and other changes of phase, and any anharmonicity beyond the modes' shift with strain.", "A mean coefficient is over the directions, and at one temperature unless a range is named. The bulk moduli are Reuss's bound. Those at 0 and 300 K are the static lattice's at those temperatures' volumes, so they have only the softening that comes from swelling. The modes are grouped by frequency, and their Grüneisen parameters are weighted by heat capacity. Those, the thermal pressures and any compliances are at the volume of 0 K with zero-point motion, and the mean coefficient is the thermal pressure over three times the modulus there.", "The remaining notes are on the crystal's structure and ground state.", "The gap in r²SCAN is typically 20 to 30% too narrow, by our tests."], "caution": "Some of these results are doubtful; see the notes after them.", "structure": {"cell": {"a": 3.797, "c": 18.904}, "sites": [["Y", "6c", 0, 0, 0.2415], ["O", "6c", 0, 0, 0.1213], ["F", "6c", 0, 0, 0.3695]], "relaxed_in": "r²SCAN", "starting_structure": "a measured one from the Crystallography Open Database"}, "values": {"mean_linear_expansion_at_300_K_1e-6_per_K": 11.7, "expansion_by_axis_at_300_K_1e-6_per_K": {"a": 9.6, "b": 9.6, "c": 15.8}, "thermal_pressure_by_axis_at_300_K_MPa_per_K": {"a": 4.8, "b": 4.8, "c": 5.2}, "compliances_at_0_K_per_TPa": {"S11 + S12": 4.14, "S13": -1.99, "S33": 6.75}, "mean_linear_expansion_by_temperature_1e-6_per_K": {"100 K": 5.5, "200 K": 10.0, "300 K": 11.7, "400 K": 12.5, "500 K": 12.9, "700 K": 13.2, "1000 K": 13.4, "1300 K": null}, "mean_linear_expansion_from_300_to_1000_K_1e-6_per_K": 13.0, "fully_quasi_harmonic_expansion_at_300_K_1e-6_per_K": 12.6, "mean_gruneisen_parameter_at_300_K": 1.91, "mean_frequency_by_third_of_the_modes_cm-1": {"lowest": 149, "middle": 286, "highest": 459}, "gruneisen_parameter_by_third_of_the_modes": {"lowest": 2.1, "middle": 2.2, "highest": 1.3}, "part_of_mean_expansion_by_third_of_the_modes_1e-6_per_K": {"lowest": 5.0, "middle": 4.6, "highest": 2.1}, "thermal_pressure_at_300_K_MPa_per_K": 5.0, "zero_point_swelling_percent_of_volume": 0.78, "volume_at_300_K_Å3_per_atom": 13.3, "density_at_300_K_g_per_cm3": 5.16, "static_bulk_modulus_GPa": 146, "bulk_modulus_at_0_K_GPa": 142, "bulk_modulus_at_300_K_GPa": 138, "heat_capacity_at_constant_pressure_at_300_K_J_per_K_mol_atoms": 21.1, "specific_heat_at_300_K_J_per_g_K": 0.511}, "measured": ["Measured: density 5.23 g/cm³ (rhombohedral, powder, X-ray density, X-ray diffraction).", "Measured: volume 13.10 Å³/atom (diffraction)."], "ground_state": {"method": "r²SCAN", "program": "dft", "energy_above_hull_meV_per_atom": 0, "magnetic_order": "none"}, "notes_on_the_results": {"notes": ["The wavevectors were chosen by the learned potentials PET-OMAD and PET-MAD, which give 13.6 and 11.5 × 10⁻⁶/K for the mean coefficient, on structures that the potentials relaxed and DFT didn't. In our tests such a set typically missed a denser one's mean coefficient by 1%, and one time in ten by 4%, and an axis by three times as much.", "By 1300 K its length along an axis has changed by over 1.7%, beyond which this first-order theory isn't trusted. At face value, and if the crystal stays solid, its mean coefficient is 13.5 × 10⁻⁶/K at 1300 K, which isn't counted as a result.", "No mode at these wavevectors has a negative Grüneisen parameter.", "In DFT the crystal passes our test of stability at the wavevectors that give these numbers, near the volume that zero-point motion gives it. It is stable throughout the zone in the learned potentials PET-OMAD, PET-MAD and PET-OMat, on structures that the potentials relaxed and DFT didn't.", "A separate calculation of its harmonic spectrum, by frozen waves, found no imaginary mode at its own wavevectors."]}, "run_times": {"this_property": ["The learned potential PET-OMAD, relaxation, and quasi-harmonic phonons in supercells (6-atom unit cell): 1.8 min on 4 vCPUs (AMD EPYC).", "The learned potential PET-MAD, relaxation, and quasi-harmonic phonons in supercells (6-atom unit cell): 3.0 min on 4 vCPUs (AMD EPYC).", "The learned potential PET-OMat, relaxation, and quasi-harmonic phonons in supercells (6-atom unit cell): 75 s on 4 vCPUs (Intel Xeon).", "r²SCAN single point, 76 runs: from 2 s (6 atoms, 256 k-points) to 33 s (12 atoms, 54 k-points) on 4 vCPUs, summing to 19 min.", "Together these used 98 vCPU-minutes."]}}